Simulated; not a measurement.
{"material": "amorphous La₀.₈Ti₀.₂O₁.₆ on InGaAs₂", "family": "amorphous insulators on silicon, germanium and other cubic channels", "design": {"channel": "InGaAs2", "host": "La", "guest": "Ti", "share": 0.2, "nitrogen": 0}, "what": "one cell of amorphous La₀.₈Ti₀.₂O₁.₆", "formula": "La28Ti7O56", "method": "Quenched from the melt with the learned potential PET-MAD, which also gave the vibrations, and relaxed with its cell in r²SCAN (our DFT code). The gap with vibrations is from one snapshot, so its difference from the gap at rest is noisy. A gap is at Γ. It passes over one filled level for every 20 anions, and up to as many empty ones that are spread over fewer than ten atoms. The optical permittivity is from r²SCAN in VASP.", "check_against_measurements": {"summary": "This method failed its check, against internal photoemission from one group on 12 channels and photoemission from seven groups on silicon. Between channels, a change in the insulator's conduction edge over the channel's valence edge was 0.68 eV off (root mean square), where 0.5 was allowed and predicting no change gives 0.70. A change of insulator was 0.69 eV off for electrons, against 0.64, and 0.87 for holes, against 0.92. Without silica, both were about twice as far off as predicting no change. Against internal photoemission, the conduction edges of insulators other than silica lay 0.5 eV too low on silicon, on average, and 0.5 eV too high on germanium. Barriers for holes were 0.7 eV too high on average, and Al₂O₃'s and HfO₂'s on silicon 0.9 to 2.3 eV too high. Nine of the alloy channels weren't compared, SiGe among them. The channel's gap, which the barrier for electrons subtracts, is unchecked, as are the density, the permittivity and the bonds.", "properties": {}}, "caveats": ["By our own rule, a cell is partly crystallised if its cations' strongest Bragg peak is over half a perfect crystal's. Glassy ones have 0.15 to 0.4 of it, and some lie between.", "The hybrid's gaps of these glasses can miss those of real films by about 2 eV either way. Silica's is 9.9 eV against a measured 8.9 (Afanas'ev and Stesmans, 2000)."], "quench_ps": 13.8, "partly_crystallised": false, "density_g_cm3": 5.655, "optical_permittivity_zz": 4.155, "gap_ev": {"r2scan": 3.886, "hse06": 4.952, "dielectric_dependent_pbe0": 5.619, "dielectric_dependent_pbe0_with_vibrations": 5.524}, "cations": {"La": {"anions_around": 6.821, "median_bond_angstrom": 2.491}, "Ti": {"anions_around": 4.429, "median_bond_angstrom": 1.838}}, "largest_force_left_ev_angstrom": 0.053, "structure_from_learned_potential": {"lattice_angstrom": [[11.421, 0.0, 0.0], [0.0, 11.421, 0.0], [0.0, 0.0, 11.421]], "sites_fractional": [["La", 0.3453, 0.6309, 0.4306], ["O", 0.5235, 0.3506, 0.0039], ["O", 0.123, 0.2443, 0.0971], ["La", 0.1635, 0.144, 0.7397], ["Ti", 0.4292, 0.04, 0.6991], ["O", 0.53, 0.0734, 0.5819], ["La", 0.3674, 0.9762, 0.97], ["O", 0.3801, 0.4806, 0.8114], ["O", 0.3973, 0.8129, 0.3298], ["O", 0.7965, 0.5749, 0.3018], ["O", 0.2577, 0.2566, 0.5751], ["La", 0.674, 0.1987, 0.4835], ["O", 0.9451, 0.4087, 0.712], ["O", 0.6562, 0.1539, 0.0805], ["Ti", 0.818, 0.848, 0.4129], ["La", 0.0325, 0.9425, 0.9587], ["O", 0.4923, 0.5622, 0.5688], ["La", 0.7243, 0.0202, 0.1995], ["La", 0.1911, 0.8379, 0.6696], ["O", 0.5988, 0.358, 0.7423], ["O", 0.5879, 0.9062, 0.0454], ["La", 0.3446, 0.153, 0.435], ["O", 0.6824, 0.7419, 0.8486], ["O", 0.1951, 0.0579, 0.3122], ["O", 0.9793, 0.8662, 0.7664], ["O", 0.6767, 0.376, 0.2419], ["O", 0.083, 0.7652, 0.0875], ["La", 0.6465, 0.206, 0.8797], ["La", 0.997, 0.0839, 0.3931], ["La", 0.1611, 0.4274, 0.2227], ["La", 0.6011, 0.5103, 0.9077], ["Ti", 0.2219, 0.1457, 0.1644], ["O", 0.2967, 0.018, 0.6127], ["O", 0.5466, 0.593, 0.3104], ["La", 0.1804, 0.5326, 0.7615], ["O", 0.0235, 0.1342, 0.5864], ["O", 0.1607, 0.3318, 0.8144], ["La", 0.518, 0.2532, 0.195], ["La", 0.683, 0.5837, 0.503], ["La", 0.5282, 0.8931, 0.4599], ["O", 0.362, 0.1522, 0.0736], ["O", 0.6962, 0.598, 0.0835], ["O", 0.9896, 0.1213, 0.8567], ["La", 0.8766, 0.6811, 0.7604], ["O", 0.2688, 0.712, 0.8025], ["O", 0.1996, 0.464, 0.0208], ["O", 0.7847, 0.3602, 0.8809], ["O", 0.0551, 0.654, 0.6431], ["La", 0.4863, 0.7117, 0.7236], ["La", 0.8753, 0.3737, 0.3113], ["O", 0.4653, 0.9143, 0.7865], ["O", 0.5686, 0.0791, 0.3204], ["O", 0.373, 0.7802, 0.5768], ["O", 0.3043, 0.268, 0.2607], ["O", 0.2052, 0.9662, 0.8412], ["O", 0.7348, 0.5422, 0.7037], ["La", 0.9834, 0.3612, 0.9381], ["Ti", 0.0284, 0.6585, 0.4859], ["La", 0.914, 0.6531, 0.1005], ["La", 0.3272, 0.327, 0.9455], ["O", 0.8232, 0.1673, 0.3238], ["O", 0.0515, 0.2816, 0.3661], ["O", 0.6845, 0.8378, 0.3234], ["O", 0.3404, 0.8265, 0.0961], ["O", 0.7647, 0.2111, 0.6824], ["O", 0.7219, 0.0053, 0.8465], ["O", 0.2407, 0.4997, 0.5703], ["O", 0.4015, 0.1584, 0.8046], ["O", 0.8345, 0.8555, 0.021], ["O", 0.1819, 0.0033, 0.09], ["La", 0.5153, 0.7503, 0.1618], ["La", 0.4289, 0.3811, 0.6322], ["La", 0.0809, 0.3582, 0.5499], ["Ti", 0.7851, 0.3798, 0.6997], ["O", 0.9692, 0.5851, 0.9118], ["O", 0.1414, 0.7592, 0.4433], ["O", 0.7775, 0.3856, 0.5207], ["O", 0.4975, 0.2903, 0.4488], ["O", 0.8088, 0.9806, 0.4992], ["O", 0.8752, 0.7176, 0.4982], ["La", 0.1989, 0.8465, 0.2442], ["La", 0.2628, 0.6547, 0.0133], ["O", 0.9248, 0.8945, 0.3078], ["La", 0.8692, 0.0373, 0.7021], ["O", 0.2556, 0.6108, 0.2352], ["Ti", 0.7003, 0.8748, 0.9344], ["Ti", 0.6672, 0.5326, 0.2252], ["O", 0.6326, 0.7693, 0.5728], ["O", 0.0323, 0.5195, 0.4107], ["O", 0.9651, 0.4525, 0.1403], ["O", 0.4651, 0.6374, 0.9983]]}, "structure_after_r2scan": {"lattice_angstrom": [[11.235, -0.094, 0.183], [-0.094, 11.874, 0.023], [0.183, 0.023, 11.274]], "sites_fractional": [["La", 0.3482, 0.6335, 0.4293], ["O", 0.5162, 0.3513, 0.0055], ["O", 0.1342, 0.2468, 0.0898], ["La", 0.1631, 0.1416, 0.7422], ["Ti", 0.4284, 0.035, 0.701], ["O", 0.5376, 0.0659, 0.585], ["La", 0.3697, 0.9748, 0.9751], ["O", 0.3811, 0.4773, 0.8134], ["O", 0.3988, 0.8122, 0.3275], ["O", 0.7965, 0.5734, 0.2987], ["O", 0.2607, 0.2558, 0.5759], ["La", 0.6736, 0.1982, 0.4893], ["O", 0.9454, 0.4076, 0.7123], ["O", 0.6549, 0.1561, 0.0784], ["Ti", 0.8281, 0.8537, 0.4115], ["La", 0.032, 0.9374, 0.9599], ["O", 0.4938, 0.5662, 0.5716], ["La", 0.7194, 0.0252, 0.1993], ["La", 0.191, 0.8356, 0.6726], ["O", 0.5988, 0.3563, 0.7356], ["O", 0.5833, 0.9071, 0.0506], ["La", 0.3472, 0.1483, 0.4368], ["O", 0.681, 0.7545, 0.8416], ["O", 0.1962, 0.0602, 0.3149], ["O", 0.9772, 0.8656, 0.762], ["O", 0.6709, 0.3824, 0.2429], ["O", 0.0811, 0.7618, 0.0979], ["La", 0.6421, 0.2077, 0.8774], ["La", 0.9934, 0.0934, 0.3925], ["La", 0.1662, 0.4231, 0.2219], ["La", 0.5949, 0.5043, 0.9036], ["Ti", 0.2242, 0.1474, 0.1636], ["O", 0.2976, 0.0165, 0.6085], ["O", 0.547, 0.5998, 0.3147], ["La", 0.1792, 0.5324, 0.7639], ["O", 0.0255, 0.1325, 0.5884], ["O", 0.1573, 0.3293, 0.8094], ["La", 0.5195, 0.2537, 0.195], ["La", 0.6879, 0.5903, 0.5055], ["La", 0.5297, 0.89, 0.461], ["O", 0.3658, 0.1496, 0.0727], ["O", 0.6899, 0.5968, 0.0816], ["O", 0.9891, 0.1038, 0.8584], ["La", 0.8735, 0.6869, 0.7636], ["O", 0.2627, 0.7081, 0.8041], ["O", 0.1945, 0.4657, 0.0143], ["O", 0.7783, 0.3614, 0.8845], ["O", 0.0543, 0.6518, 0.6443], ["La", 0.4848, 0.7139, 0.7306], ["La", 0.8713, 0.3768, 0.3139], ["O", 0.4626, 0.9119, 0.7854], ["O", 0.5622, 0.0768, 0.3227], ["O", 0.3749, 0.7808, 0.5782], ["O", 0.3046, 0.2663, 0.2598], ["O", 0.2086, 0.9633, 0.8406], ["O", 0.7363, 0.5418, 0.7085], ["La", 0.9773, 0.3731, 0.9393], ["Ti", 0.0314, 0.6529, 0.4851], ["La", 0.9122, 0.6496, 0.1028], ["La", 0.3186, 0.3239, 0.9443], ["O", 0.8169, 0.1723, 0.3226], ["O", 0.0478, 0.2855, 0.3659], ["O", 0.6957, 0.8466, 0.3199], ["O", 0.334, 0.8241, 0.0954], ["O", 0.7685, 0.2131, 0.6858], ["O", 0.7149, 0.0097, 0.8518], ["O", 0.2421, 0.4958, 0.5706], ["O", 0.4038, 0.1503, 0.8069], ["O", 0.8319, 0.8537, 0.0177], ["O", 0.178, 0.0072, 0.0928], ["La", 0.512, 0.7464, 0.1562], ["La", 0.4271, 0.3863, 0.6253], ["La", 0.0819, 0.3559, 0.5533], ["Ti", 0.7827, 0.3807, 0.6972], ["O", 0.9673, 0.5859, 0.9118], ["O", 0.1482, 0.749, 0.4376], ["O", 0.7779, 0.3867, 0.5229], ["O", 0.5003, 0.2851, 0.4501], ["O", 0.8159, 0.9809, 0.4995], ["O", 0.8822, 0.7207, 0.4889], ["La", 0.1934, 0.8569, 0.2489], ["La", 0.2595, 0.6528, 0.0175], ["O", 0.943, 0.9041, 0.3096], ["La", 0.8676, 0.0369, 0.7049], ["O", 0.2746, 0.5918, 0.2304], ["Ti", 0.6979, 0.8787, 0.9339], ["Ti", 0.6632, 0.5328, 0.2261], ["O", 0.6386, 0.7687, 0.5683], ["O", 0.0336, 0.5171, 0.412], ["O", 0.9641, 0.4528, 0.1399], ["O", 0.4657, 0.6482, 0.9812]]}, "run_times": ["r²SCAN and HSE06 on the channel's crystal in our DFT code (8 atoms): 279 s on 16 vCPUs (AMD EPYC).", "melt, quench and vibrations of the glass with PET-MAD, 6 runs (91 atoms): 893 to 1,368 s each on 4 vCPUs (AMD EPYC, Intel Xeon).", "r²SCAN relaxation of the glass in our DFT code, 6 runs (91 atoms): 183 to 804 s each on 16 vCPUs (AMD EPYC, Intel Xeon).", "levels of the glass in our DFT code, once with HSE06 and twice with dielectric-dependent PBE0, 6 runs (91 atoms): 216 to 385 s each on 16 vCPUs (AMD EPYC).", "melt and quench of the insulator on the channel with PET-MAD, 10 runs (230 atoms): 538 to 1,530 s each on 16 vCPUs (AMD EPYC, Intel Xeon).", "r²SCAN relaxation of the stack in our DFT code, 10 runs (230 atoms): 314 to 923 s each on 16 vCPUs (AMD EPYC)."]}